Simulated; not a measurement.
{"series": "Core levels of the products of the adsorption of WF6 on the close-packed faces of bare metals", "what_changes": "the metal", "about": "These values are gathered from the members' own records, and the series may have further members that aren't given here. A pair of members is compared in the methods that have both. The methods disagree on it if two put it in opposite orders, each by more than any stated margin, and it's otherwise too close to tell if one is within that margin. Signs are counted likewise. A percentage is null where the mean size is within the margin. Agreement between methods doesn't show that they're right.", "quantities": [{"quantity": "W 4f7/2 binding energy from the Fermi level, in eV", "methods_and_checks": ["Plane-wave PAW DFT in VASP 6.6.1, as the difference of total energies with and without a core hole, corrected on a surface for the hole's periodic images. Each functional takes the same structure, which r²SCAN+rVV10 in our DFT code relaxed, mostly from a learned potential's proposal. Each element's binding energies are tied to one measured line, so the functionals' agreement on their size shows little, and it's their changes between members that test them. The runs have a frozen core, and on our test molecules r²SCAN's 2p shifts of Al, Si, P and S were on average 6 to 7% larger than all-electron PySCF's, by up to 0.6 eV, and some metals' were off by as large a share or more. A small shift whose initial- and final-state parts nearly cancel can be off by a larger one. A member with unlike atoms of an element gives the sort that its note names. Unless the quantity names an element, that atom can be of another element from one member to the next, as the one that binds comes first. Outside metals each face has its own zero, its vacuum level, so a change of binding energy between faces includes that of their potentials, and spectra wouldn't show it as it stands. Members can differ in their site and coverage, and their own records have the known errors."], "members": [{"member": "bare Al(111)", "note": "4f7/2 of W in F5W, bonded to 5 F, and to 2 Al of the surface; its own record has a doubt; its sort is unchecked against measurements", "r²SCAN": 32.99, "RPBE": 32.98, "PBEsol": 32.97}, {"member": "bare Ta(110)", "note": "4f7/2 of W in F4W, bonded to 4 F, and to Ta of the surface; its sort is unchecked against measurements", "r²SCAN": 32.37, "RPBE": 32.33, "PBEsol": 32.33}], "agreement": {"margin": 0.1, "all methods": {"on_each_member's_sign": {"agree": 2, "disagree": 0}, "on_each_pair's_order": {"agree": 1, "disagree": 0}}, "RPBE against r²SCAN": {"on_each_member's_sign": {"agree": 2, "disagree": 0}, "on_each_pair's_order": {"agree": 1, "disagree": 0}, "mean_difference": -0.025, "mean_absolute_difference_as_percent_of_the_mean_size": 0.1, "mean_absolute_difference_in_changes_between_members_as_percent_of_their_mean_size": 4.8}, "PBEsol against r²SCAN": {"on_each_member's_sign": {"agree": 2, "disagree": 0}, "on_each_pair's_order": {"agree": 1, "disagree": 0}, "mean_difference": -0.03, "mean_absolute_difference_as_percent_of_the_mean_size": 0.1, "mean_absolute_difference_in_changes_between_members_as_percent_of_their_mean_size": 3.2}}}, {"quantity": "shift from free WF6's W bonded to 6 F, in eV", "methods_and_checks": ["Plane-wave PAW DFT in VASP 6.6.1, as the difference of total energies with and without a core hole, corrected on a surface for the hole's periodic images. Each functional takes the same structure, which r²SCAN+rVV10 in our DFT code relaxed, mostly from a learned potential's proposal. Each element's binding energies are tied to one measured line, so the functionals' agreement on their size shows little, and it's their changes between members that test them. The runs have a frozen core, and on our test molecules r²SCAN's 2p shifts of Al, Si, P and S were on average 6 to 7% larger than all-electron PySCF's, by up to 0.6 eV, and some metals' were off by as large a share or more. A small shift whose initial- and final-state parts nearly cancel can be off by a larger one. A member with unlike atoms of an element gives the sort that its note names. Unless the quantity names an element, that atom can be of another element from one member to the next, as the one that binds comes first. Outside metals each face has its own zero, its vacuum level, so a change of binding energy between faces includes that of their potentials, and spectra wouldn't show it as it stands. Members can differ in their site and coverage, and their own records have the known errors."], "members": [{"member": "bare Al(111)", "note": "4f7/2 of W in F5W, bonded to 5 F, and to 2 Al of the surface; counted from free WF6's W bonded to 6 F; its own record has a doubt; its sort is unchecked against measurements", "r²SCAN": -8.81, "RPBE": -8.24, "PBEsol": -8.11}, {"member": "bare Ta(110)", "note": "4f7/2 of W in F4W, bonded to 4 F, and to Ta of the surface; counted from free WF6's W bonded to 6 F; its sort is unchecked against measurements", "r²SCAN": -8.61, "RPBE": -8.19, "PBEsol": -7.96}], "agreement": {"margin": 0.1, "all methods": {"on_each_member's_sign": {"agree": 2, "disagree": 0}, "on_each_pair's_order": {"agree": 0, "disagree": 0, "too_close_to_tell": 1}}, "RPBE against r²SCAN": {"on_each_member's_sign": {"agree": 2, "disagree": 0}, "on_each_pair's_order": {"agree": 0, "disagree": 0, "too_close_to_tell": 1}, "mean_difference": 0.495, "mean_absolute_difference_as_percent_of_the_mean_size": 5.7, "mean_absolute_difference_in_changes_between_members_as_percent_of_their_mean_size": 75.0}, "PBEsol against r²SCAN": {"on_each_member's_sign": {"agree": 2, "disagree": 0}, "on_each_pair's_order": {"agree": 1, "disagree": 0}, "mean_difference": 0.675, "mean_absolute_difference_as_percent_of_the_mean_size": 7.7, "mean_absolute_difference_in_changes_between_members_as_percent_of_their_mean_size": 25.0}}}, {"quantity": "F 1s binding energy from the Fermi level, in eV", "methods_and_checks": ["Plane-wave PAW DFT in VASP 6.6.1, as the difference of total energies with and without a core hole, corrected on a surface for the hole's periodic images. Each functional takes the same structure, which r²SCAN+rVV10 in our DFT code relaxed, mostly from a learned potential's proposal. Each element's binding energies are tied to one measured line, so the functionals' agreement on their size shows little, and it's their changes between members that test them. The runs have a frozen core, and on our test molecules r²SCAN's 2p shifts of Al, Si, P and S were on average 6 to 7% larger than all-electron PySCF's, by up to 0.6 eV, and some metals' were off by as large a share or more. A small shift whose initial- and final-state parts nearly cancel can be off by a larger one. A member with unlike atoms of an element gives the sort that its note names. Unless the quantity names an element, that atom can be of another element from one member to the next, as the one that binds comes first. Outside metals each face has its own zero, its vacuum level, so a change of binding energy between faces includes that of their potentials, and spectra wouldn't show it as it stands. Members can differ in their site and coverage, and their own records have the known errors."], "members": [{"member": "bare Al(111)", "note": "1s of F, bonded to Al of the surface; its own record has a doubt; its sort is unchecked against measurements", "r²SCAN": 683.61, "RPBE": 683.61, "PBEsol": 683.73}, {"member": "bare Ta(110)", "note": "1s of F, bonded to 3 Ta of the surface; its sort is unchecked against measurements", "r²SCAN": 685.41, "RPBE": 685.35, "PBEsol": 685.48}], "agreement": {"margin": 0.1, "all methods": {"on_each_member's_sign": {"agree": 2, "disagree": 0}, "on_each_pair's_order": {"agree": 1, "disagree": 0}}, "RPBE against r²SCAN": {"on_each_member's_sign": {"agree": 2, "disagree": 0}, "on_each_pair's_order": {"agree": 1, "disagree": 0}, "mean_difference": -0.03, "mean_absolute_difference_as_percent_of_the_mean_size": 0.0, "mean_absolute_difference_in_changes_between_members_as_percent_of_their_mean_size": 3.3}, "PBEsol against r²SCAN": {"on_each_member's_sign": {"agree": 2, "disagree": 0}, "on_each_pair's_order": {"agree": 1, "disagree": 0}, "mean_difference": 0.095, "mean_absolute_difference_as_percent_of_the_mean_size": 0.0, "mean_absolute_difference_in_changes_between_members_as_percent_of_their_mean_size": 2.8}}}, {"quantity": "shift from free WF6's F bonded to W, in eV", "methods_and_checks": ["Plane-wave PAW DFT in VASP 6.6.1, as the difference of total energies with and without a core hole, corrected on a surface for the hole's periodic images. Each functional takes the same structure, which r²SCAN+rVV10 in our DFT code relaxed, mostly from a learned potential's proposal. Each element's binding energies are tied to one measured line, so the functionals' agreement on their size shows little, and it's their changes between members that test them. The runs have a frozen core, and on our test molecules r²SCAN's 2p shifts of Al, Si, P and S were on average 6 to 7% larger than all-electron PySCF's, by up to 0.6 eV, and some metals' were off by as large a share or more. A small shift whose initial- and final-state parts nearly cancel can be off by a larger one. A member with unlike atoms of an element gives the sort that its note names. Unless the quantity names an element, that atom can be of another element from one member to the next, as the one that binds comes first. Outside metals each face has its own zero, its vacuum level, so a change of binding energy between faces includes that of their potentials, and spectra wouldn't show it as it stands. Members can differ in their site and coverage, and their own records have the known errors."], "members": [{"member": "bare Al(111)", "note": "1s of F, bonded to Al of the surface; counted from free WF6's F bonded to W; its own record has a doubt; its sort is unchecked against measurements", "r²SCAN": -5.71, "RPBE": -5.56, "PBEsol": -5.51}, {"member": "bare Ta(110)", "note": "1s of F, bonded to 3 Ta of the surface; counted from free WF6's F bonded to W; its sort is unchecked against measurements", "r²SCAN": -3.1, "RPBE": -3.13, "PBEsol": -2.98}], "agreement": {"margin": 0.1, "all methods": {"on_each_member's_sign": {"agree": 2, "disagree": 0}, "on_each_pair's_order": {"agree": 1, "disagree": 0}}, "RPBE against r²SCAN": {"on_each_member's_sign": {"agree": 2, "disagree": 0}, "on_each_pair's_order": {"agree": 1, "disagree": 0}, "mean_difference": 0.06, "mean_absolute_difference_as_percent_of_the_mean_size": 2.0, "mean_absolute_difference_in_changes_between_members_as_percent_of_their_mean_size": 6.9}, "PBEsol against r²SCAN": {"on_each_member's_sign": {"agree": 2, "disagree": 0}, "on_each_pair's_order": {"agree": 1, "disagree": 0}, "mean_difference": 0.16, "mean_absolute_difference_as_percent_of_the_mean_size": 3.6, "mean_absolute_difference_in_changes_between_members_as_percent_of_their_mean_size": 3.1}}}, {"quantity": "shift from the substrate's own line, of a surface atom that the species has changed, in eV", "methods_and_checks": ["Plane-wave PAW DFT in VASP 6.6.1, as the difference of total energies with and without a core hole, corrected on a surface for the hole's periodic images. Each functional takes the same structure, which r²SCAN+rVV10 in our DFT code relaxed, mostly from a learned potential's proposal. Each element's binding energies are tied to one measured line, so the functionals' agreement on their size shows little, and it's their changes between members that test them. The runs have a frozen core, and on our test molecules r²SCAN's 2p shifts of Al, Si, P and S were on average 6 to 7% larger than all-electron PySCF's, by up to 0.6 eV, and some metals' were off by as large a share or more. A small shift whose initial- and final-state parts nearly cancel can be off by a larger one. A member with unlike atoms of an element gives the sort that its note names. Unless the quantity names an element, that atom can be of another element from one member to the next, as the one that binds comes first. Outside metals each face has its own zero, its vacuum level, so a change of binding energy between faces includes that of their potentials, and spectra wouldn't show it as it stands. Members can differ in their site and coverage, and their own records have the known errors."], "members": [{"member": "bare Al(111)", "note": "2p3/2 of surface Al bonded to 7 Al, and to F of the species; its own record has a doubt; its sort is unchecked against measurements", "r²SCAN": 0.22, "RPBE": 0.26, "PBEsol": 0.24}, {"member": "bare Ta(110)", "note": "4f7/2 of surface Ta bonded to 10 Ta, and to F of the species; its sort is unchecked against measurements", "r²SCAN": 0.63, "RPBE": 0.6, "PBEsol": 0.61}], "agreement": {"margin": 0.1, "all methods": {"on_each_member's_sign": {"agree": 2, "disagree": 0}, "on_each_pair's_order": {"agree": 1, "disagree": 0}}, "RPBE against r²SCAN": {"on_each_member's_sign": {"agree": 2, "disagree": 0}, "on_each_pair's_order": {"agree": 1, "disagree": 0}, "mean_difference": 0.005, "mean_absolute_difference_as_percent_of_the_mean_size": 8.2, "mean_absolute_difference_in_changes_between_members_as_percent_of_their_mean_size": 17.1}, "PBEsol against r²SCAN": {"on_each_member's_sign": {"agree": 2, "disagree": 0}, "on_each_pair's_order": {"agree": 1, "disagree": 0}, "mean_difference": 0.0, "mean_absolute_difference_as_percent_of_the_mean_size": 4.7, "mean_absolute_difference_in_changes_between_members_as_percent_of_their_mean_size": 9.8}}}]}